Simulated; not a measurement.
{"property": "migration barrier of a dopant or an impurity", "host": "ZrO2", "host_structure": "monoclinic", "guest": "Pt", "defect": "interstitial Pt", "charge": 2, "unpaired_electrons": 0, "choice_of_charge": "A rough first look in r²SCAN tried the charges +2, +1 and 0. This one was taken as the lowest of those over part of the gap. It needn't be the stable one at a given Fermi level.", "definition": "The highest point of the lowest path that was found on which the guest can travel without end in at least one direction, counted from the defect's lowest form (a form is a relaxed local minimum), at a fixed charge and spin. As for diffusion in equilibrium, the path needn't pass through that form, though a guest that starts there has to get out of it first. The guest may take a host atom's site while that atom stays beside it (within 3.3 Å for the lowest form, unless the path has a lower one, and about 4.7 Å on the way, or 0.3 Å more in the larger cell). It leaves out the energy to form the defect, and any trapping at others.", "method": "Plane-wave PAW DFT in our DFT code, on the host's r²SCAN lattice, with the supercell fixed and all atoms free. Forms were relaxed from many starts and joined by climbing-image elastic bands, in r²SCAN at 420 eV, in 96 sites with one mean-value k-point. The search then went on from its low forms and hops in 240 sites with the Γ point. In all it took 155 relaxations and 131 bands in r²SCAN. r²SCAN's barrier is from single points on the deciding structures, at 520 eV with one mean-value k-point. HSE06's adds to each of those the change from r²SCAN to HSE06 in the 96-site cell, where both relaxed the forms and the bands. HSE06 had no search of its own. The barrier has no spin polarisation. Single points at 420 eV, with the searches' k-points, then tested the lowest form and the highest saddle against r²SCAN's triplet and, if that lay under 2.5 eV above, against a start with opposite spins. Warnings about magnetism can come from those. A charged cell has a uniform background, and no correction, which would nearly cancel in a barrier. There is no zero-point, thermal, spin–orbit or added dispersion term.", "known_errors": "Against measured barriers of interstitials, r²SCAN missed 13 in covalent semiconductors, mostly silicon, by 0.11 eV on average (at worst 0.75 too low); 5 of H, Li and He in TiO₂, SnO₂ and In₂O₃ by 0.42 eV on average (at worst 1.15 too low); and 10 loosely measured ones, most in nitrides, by 0.43 eV on average (at worst 1.15 too low). HSE06 did about as well. None was of a halogen or in HfO₂, ZrO₂ or Al₂O₃, and a measured barrier can include trapping or be along a harder direction. The search can miss a lower form or path. A second one, with other random starts and twice the effort, moved 3 of 97 barriers by over 0.1 eV. VASP, on the same structures, came within 0.02 eV of 18 r²SCAN barriers of closed-shell defects in hosts with a gap, on average, and 0.11 at worst.", "migration_barrier_eV": {"r2SCAN": 3.71, "HSE06": 3.75}, "r2SCAN_barrier_is_for_travel": "along [1 0 1]", "directions": {"about": "These are r²SCAN's as relaxed, and those by extent count from form A. Directions and planes are in the conventional cell, and stand for their equivalents, which together may span more dimensions than one path does. All but the lowest had a lighter search, and so are upper bounds.", "r2SCAN_barriers_by_extent_of_travel_eV": {"along [1 0 1]": 3.71, "in all three dimensions": 3.78}}, "path": {"about": "Structures and energies here are r²SCAN's as relaxed, before the final single points, and energies count from form A. A letter stands for all of a form's copies by symmetry, and a hop may be taken either way. Up to five of the lowest forms are listed, with those on the path. Other atoms than those named may lie well off their sites.", "forms": {"A": {"r2SCAN_energy_eV": 0.0, "is": "Pt between the sites. Nearest to the guest are 4 O at 2.00 to 2.01 Å."}, "B": {"r2SCAN_energy_eV": 1.53, "is": "Pt between the sites. Nearest to the guest are 4 O at 1.97 to 2.09 Å."}, "C": {"r2SCAN_energy_eV": 1.7, "is": "Pt between the sites. Nearest to the guest are 4 O at 1.95 to 2.08 Å and 1 O at 2.43 Å."}, "D": {"r2SCAN_energy_eV": 1.86, "is": "Pt between the sites. Nearest to the guest are 4 O at 1.95 to 2.10 Å."}, "E": {"r2SCAN_energy_eV": 2.2, "is": "Pt between the sites, with a displaced Zr atom 2.6 Å from it. Nearest to the guest are 4 O at 1.97 to 2.06 Å."}, "F": {"r2SCAN_energy_eV": 2.51, "is": "Pt between the sites. Nearest to the guest are 4 O at 1.96 to 2.03 Å."}, "G": {"r2SCAN_energy_eV": 3.1, "is": "Pt between the sites, with a displaced Zr atom 2.9 Å from it. Nearest to the guest are 4 O at 1.95 to 2.11 Å."}}, "hops": [{"hop": 1, "between": ["B", "A"], "largest_moves": "Pt by 1.2 Å", "r2SCAN_energies_along_it_eV": [1.53, 2.03, 1.53, 0.25, 0.0]}, {"hop": 2, "between": ["F", "B"], "largest_moves": "Pt by 1.1 Å", "r2SCAN_energies_along_it_eV": [2.51, 2.63, 2.99, 2.31, 1.53]}, {"hop": 3, "between": ["F", "D"], "largest_moves": "Zr by 1.0 Å and Pt by 0.4 Å", "r2SCAN_energies_along_it_eV": [2.51, 2.64, 2.4, 1.96, 1.86]}, {"hop": 4, "between": ["G", "D"], "largest_moves": "Pt by 1.1 Å and O by 1.0 Å", "r2SCAN_energies_along_it_eV": [3.1, 3.71, 3.26, 2.49, 2.09, 1.86], "is_the_highest": true}, {"hop": 5, "between": ["G", "G"], "largest_moves": "Zr by 0.9 Å, Zr by 0.9 Å and Pt by 0.7 Å", "r2SCAN_energies_along_it_eV": [3.1, 3.21, 3.26, 3.32, 3.17, 3.1]}], "a_sequence_of_hops_that_repeats": [1, 2, 3, 4, 5, 4, 3, 2, 1], "at_the_highest_saddle": "Nearest to the guest are 3 O at 1.89 to 1.98 Å."}, "r2SCAN_as_relaxed_by_sites_in_the_supercell_eV": {"96": 3.81, "240": 3.71, "96, for the larger cell's form and saddle": 3.81}, "structures": {"about": "The cells are the host's r²SCAN ones. The atoms are those within 4.5 Å of the guest, in Å from it, as r²SCAN relaxed them. The saddle needn't lie beside the lowest form.", "space_group": "P2_1/c (14)", "conventional_cell_ang": [[5.154, 0.0, 0.0], [0.0, 5.226, 0.0], [-0.872, 0.0, 5.259]], "supercell_ang": [[-3.41, 10.451, -10.518], [3.41, 10.451, 10.518], [14.59, 0.0, 5.259]], "lowest_form": ["Pt 0.00 0.00 0.00", "O -0.07 -0.90 1.79", "O 0.07 0.91 -1.79", "O -0.52 1.73 0.87", "O 0.53 -1.73 -0.87", "Zr 1.98 -0.19 -1.69", "Zr -1.98 0.20 1.70", "O -2.46 -1.29 0.18", "O 2.47 1.30 -0.18", "Zr 1.31 -2.47 1.09", "Zr -1.31 2.48 -1.09", "O -2.86 1.28 -0.05", "O 2.87 -1.27 0.05", "Zr -1.30 -2.86 -1.10", "Zr 1.30 2.87 1.10", "O -1.88 -1.33 -2.47", "O 1.88 1.34 2.47", "O -0.47 -3.46 0.81", "O 0.47 3.47 -0.80", "O 1.00 -0.85 -3.46", "O -0.99 0.86 3.46", "O -2.32 1.35 -2.69", "O 2.32 -1.34 2.69", "Zr -3.51 -0.23 -1.49", "Zr 3.51 0.23 1.49", "Zr -0.79 0.19 -3.74", "Zr 0.80 -0.19 3.74", "O -2.85 -1.33 2.81", "O 2.85 1.34 -2.81", "O 3.38 -1.39 -2.59", "O -3.38 1.40 2.59"], "highest_saddle": ["Pt 0.00 0.00 0.00", "O -0.05 1.87 -0.31", "O 1.33 -1.14 0.84", "O -1.08 -1.66 0.02", "Zr -2.36 0.02 1.23", "O 2.45 0.67 -0.91", "Zr 1.35 -0.09 -2.40", "O -2.73 0.74 -0.74", "O 1.84 1.60 1.75", "O -0.17 1.22 -2.79", "O -1.02 1.16 2.66", "Zr 0.07 -2.65 1.56", "Zr 0.10 2.82 1.53", "O 1.73 -1.99 -1.89", "Zr 3.09 0.11 1.07", "O -0.50 -1.37 -2.93", "O -1.51 -1.41 2.56", "Zr -1.72 2.32 -1.65", "Zr -1.65 -2.95 -1.61", "O 0.83 -1.90 3.43", "O -1.17 3.91 -0.18", "O -0.54 -4.08 0.05", "Zr -0.35 -0.35 4.12", "O -3.37 1.64 1.79", "O -3.98 -1.00 0.79", "O -3.36 -1.80 -1.88", "O 1.76 3.42 -1.95", "O 4.12 -1.48 -0.17", "O 1.83 -3.65 1.77", "O 2.54 1.43 -3.38", "Zr -1.33 0.09 -4.29"]}, "warnings_in_any_run_including_those_set_aside": {"cutoff_below_recommended": "The cutoff of 420 eV is below the recommended 500 eV.", "changed_orbitals": "An atom's p, d or f electrons moved to other orbitals or atoms between two SCF runs.", "neb_electronic_states": "The barrier may be based on energies from two different electronic states.", "neb_end_point": "The last end point is at least 0.110 eV higher than another geometry on the same side of the energy maximum, so the barrier from this end point is underestimated.", "lost_moment": "An atom or the cell lost its initial magnetic moment."}, "run_times": ["a first look at one charge, with several r²SCAN relaxations side by side, in our DFT code (97 atoms): 371 s on 16 vCPUs (AMD EPYC).", "a stretch of the search, which is many r²SCAN relaxations and elastic bands, in our DFT code, 5 runs (97 to 241 atoms): 515 to 6,686 s each on 16 vCPUs (AMD EPYC).", "r²SCAN single point, in our DFT code, 2 runs (97 atoms): 22 to 25 s each on 16 vCPUs (AMD EPYC).", "r²SCAN single point, at the higher cutoff and on the finer mesh, in our DFT code, 5 runs (241 atoms): 74 to 94 s each on 16 vCPUs (AMD EPYC).", "relaxations in r²SCAN and then in HSE06, in our DFT code (97 atoms): 101 s on 16 vCPUs (AMD EPYC).", "elastic bands in r²SCAN and then in HSE06, with their ends' relaxations, in our DFT code, 4 runs (97 atoms): 657 to 694 s each on 16 vCPUs (AMD EPYC).", "HSE06 single point, in our DFT code (97 atoms): 73 s on 16 vCPUs (AMD EPYC).", "r²SCAN single points that test a closed shell against spin-polarised states, in our DFT code (241 atoms): 247 s on 16 vCPUs (AMD EPYC).", "r²SCAN and HSE06 single points that test a closed shell against spin-polarised states, in our DFT code, 2 runs (97 atoms): 263 to 300 s each on 16 vCPUs (AMD EPYC)."]}